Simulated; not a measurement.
{"property": "XPS core-level shifts at a defect", "host": "α-quartz SiO₂", "formula": "SiO2", "space_group": "P3_221", "defect": "an interstitial Ir", "symbol": "Ir_i(+3)", "charge": 3, "series": ["Core-level shifts of the host's atoms around an interstitial guest in α-quartz SiO₂"], "method": "Every value is calculated by DFT, and not measured, in the plane-wave PAW program VASP 6.6.1. The cell has 144 sites, on a lattice from r²SCAN in our DFT code, with one mean-value k-point, a cutoff of 410 eV and the PAW files Ir, O and Si_GW. The start is the lowest state of this charge in an earlier search of many sites, shapes and spins, in r²SCAN and HSE06. Its relaxation is in the meta-GGA r²SCAN, as a closed shell. That state's bonds, charges and core levels are used to choose at most three atoms, within 5.5 Å of the defect. On that structure, r²SCAN, the screened hybrid HSE06 and the GGA PBEsol give each one's binding energy as the difference of two total energies (ΔSCF), without and with a whole core hole. Its electron leaves the cell, the valence electrons relax, and the atoms and the other core electrons are held. The hole has no spin, and there is no spin–orbit coupling. Such an energy holds a constant of the PAW file, so only its shift is given, from a reference in the same supercell. Our own code aligns each cell with the perfect one by its far atoms' core levels, and takes out the potential of a charged defect's images, as Kumagai and Oba's point charges (Phys. Rev. B 89, 195205) in the crystal's calculated static permittivity. Bader charges are from critic2, with the smooth valence density summed in the whole density's basins, so they can differ from all-electron ones. The warm-ups start from neutral atoms' density, which in a charged cell draws a harmless warning from VASP's mixer (BRMIX).", "definitions": "A positive shift is to a higher binding energy. It's that between two peaks of one sample, with one Fermi level, in the limit of few defects. A defect that moves the Fermi level also moves all the peaks together, which isn't counted. A charged defect's own potential is counted, with no screening by free carriers or by a nearby defect of the other sign. The initial-state part is from the Kohn–Sham core level in the ground state, and the screening part is the rest, which is negative where the electrons screen the hole better than at the reference. The final state is the one that an SCF with a closed shell reached, and there are no satellites, widths or intensities. Few atoms lie beside a dilute defect, so a shift doesn't show that its peak could be seen. A small v is a vacancy.", "lab_check": "This method missed its lab check, whose mark was a mean miss of 25%. On 36 shifts of a host's atom with one or two known bonds changed, r²SCAN's mean miss was 0.63 eV, or 56% of the measured shifts' mean size (59% in HSE06 and 52% in PBEsol). Of the 34 that were measured at 0.3 eV or more, it gave 33 the right sign and 1 almost no shift, but it gave the smaller shift of Si–H in silicon the wrong sign. All are lines of O, C, Si, Ge or As, so no metal's line was checked, and none was measured at a lone defect in a bulk crystal. They are of the same bond at a surface, at an interface or in a film, where its strain, screening and charge differ. Our shift was too large in 13 of the 14 where our defect was charged (mostly O–H), and too small in 15 of the 22 where it was neutral. On 6 shifts between two forms of a guest, mostly in heavily doped or implanted samples, r²SCAN's mean miss was 2.55 eV (89%), with every sign right. Most of that miss is from two shifts in SiO₂ between forms of opposite charge, which it made about 2.5 times too large.", "known_error": "In our tests in r²SCAN, a cell about twice as large moved 35 shifts at 16 charged defects by a mean 0.02 eV (1.5% of their mean size) and at most 0.08, and 12 shifts at 6 neutral ones by a mean 0.04 eV (6%) and at most 0.15, at a deep defect in silicon. A cutoff of 600 eV with harder PAW files for the light elements moved 20 shifts by a mean 0.01 eV (0.7%). Like atoms' core levels in the perfect cells differ by up to 0.04 eV, and mostly by under 0.01, so a shift of under 0.1 eV means little. Searching 47 defects again, with three times the random moves, found a state that was over 0.1 eV lower at 5 of their 154 stable charges (3%), all in oxides.", "notes": ["Ir's PAW file holds its 5s and 5p shells frozen. It wasn't tested, but in our tests on gas molecules such files made W's and Pt's 4f shifts 31 and 4% larger than all-electron ΔSCF's in PySCF.", "In our tests on a few gas molecules, the frozen core of this PAW file for Si made Si 2p shifts about 10% larger than all-electron ΔSCF's in PySCF with bonds to F or Cl, and about 20% with bonds to O."], "lines": [{"line": "Ir 4f", "atom": "Ir1", "which": "the defect's own Ir", "neighbours_in_r²SCAN": "6 O at 2.05 to 2.23 Å", "Bader_charge_in_r²SCAN_e": 1.38, "against": "the line of Ir_Si(+1) in the same crystal", "no_value": {"r²SCAN": "With the core hole, the far atoms feel about half of the usual charge or less, by a rough test of ours. So unless a filled defect level is only polarised, the valence band may have given the defect much of an electron, leaving a hole spread over the cell, whose energy this cell can't give."}}, {"line": "O 1s", "atom": "O4", "which": "the O whose bonds the defect changes most, or one of several such, which is on or near a site of its own, 2.1 Å from the nearest part of the defect", "neighbours_in_r²SCAN": "2 Si at 1.71 to 1.72 Å and 1 Ir at 2.14 Å", "Bader_charge_in_r²SCAN_e": -1.45, "against": "the line of O in the perfect crystal", "note": "With the hole the lowest empty level lies only 0.14 eV in r²SCAN and 0.04 eV in PBEsol above the highest filled one, at this k-point. So some charge may have fallen towards that hole, or another final state may lie close by, and this shift is less sure.", "shift_eV": {"r²SCAN": 3.74, "HSE06": 3.89, "PBEsol": 3.67}, "agreement_between_methods": "The three methods agree on the sign. They span 0.22 eV, or 6% of their mean size.", "parts_in_r²SCAN_eV": {"initial_state": 4.66, "screening": -0.92}, "alignment_and_images_included_in_r²SCAN_eV": 2.24, "reference_sites_in_r²SCAN": [{"neighbours": "2 Si at 1.61 to 1.62 Å", "Bader_charge_e": -1.62}]}, {"line": "Si 2p", "atom": "Si10", "which": "of the Si at and around the defect, the one with the largest initial-state shift, which is on or near a site of its own, 2.8 Å from the nearest part of the defect", "neighbours_in_r²SCAN": "4 O at 1.56 to 1.71 Å", "Bader_charge_in_r²SCAN_e": 3.22, "against": "the line of Si in the perfect crystal", "shift_eV": {"r²SCAN": 3.36, "HSE06": 3.43, "PBEsol": 3.27}, "agreement_between_methods": "The three methods agree on the sign. They span 0.16 eV, or 5% of their mean size.", "parts_in_r²SCAN_eV": {"initial_state": 3.52, "screening": -0.16}, "alignment_and_images_included_in_r²SCAN_eV": 2.2, "reference_sites_in_r²SCAN": [{"neighbours": "4 O at 1.61 to 1.62 Å", "Bader_charge_e": 3.23}]}], "structure_in_r²SCAN": {"shape": "One Ir lies between the sites, with 6 O at 2.05 to 2.23 Å.", "largest_force_eV_per_Å": 0.03, "triplet_above_the_closed_shell_at_this_structure_and_k_point_eV": 0.82, "nearest_and_most_shifted_atoms": {"columns": "atom, x, y and z (Å from the defect's middle), Bader charge (e), and initial-state shift (eV; Ir 4f, O 1s and Si 2p) from its own site in the perfect crystal, or for one of the defect's own atoms from its reference", "rows": ["Ir1 0.000 0.000 0.000 +1.38 +0.02", "O2 -1.838 -0.842 0.312 -1.45 +4.80", "O3 1.649 1.170 -0.311 -1.45 +4.79", "O4 -1.290 0.691 -1.566 -1.45 +4.66", "O5 0.048 1.462 1.568 -1.45 +4.66", "O6 0.222 -1.628 1.506 -1.49 +4.36", "O7 1.299 -1.005 -1.507 -1.49 +4.35", "Si8 -1.280 -2.248 1.055 +3.22 +3.39", "Si9 2.587 -0.014 -1.057 +3.22 +3.39", "Si10 -2.690 -0.008 -0.886 +3.22 +3.52", "Si11 1.354 2.325 0.887 +3.22 +3.52", "Si12 -1.273 1.924 2.574 +3.22 +2.77", "Si13 -1.029 2.066 -2.573 +3.22 +2.77", "O14 -1.137 -3.301 -0.110 -1.60 +2.71", "O15 3.428 -0.666 0.108 -1.60 +2.71", "O16 -1.776 0.526 3.169 -1.61 +2.38"]}, "references": {"Ir_Si(+1)": "One Ir lies on a 4-fold site of Si, with 4 O at 1.81 to 1.90 Å."}, "primitive_cell_Å": ["4.9192 0.0000 0.0000", "-2.4596 4.2602 0.0000", "0.0000 0.0000 5.4160"], "supercell_matrix": [[-2, 1, 0], [-2, -3, 0], [2, 1, 2]], "nearest_image_Å": 13}, "run_times": ["r²SCAN relaxation in VASP, with core levels and a triplet's single point, 2 runs (144 to 145 atoms): 1,886 to 2,048 s each on 16 vCPUs (AMD EPYC).", "r²SCAN relaxation of the perfect cell in VASP, with core levels and Bader charges (144 atoms): 271 s on 16 vCPUs (Intel Xeon).", "r²SCAN single point in VASP, and its Bader charges in critic2, 3 runs (144 to 145 atoms): 191 to 289 s each on 16 vCPUs (AMD EPYC).", "r²SCAN single points without a core hole and with each, in VASP, from a semilocal warm-up, 4 runs (144 to 145 atoms): 248 to 2,987 s each on 16 vCPUs (AMD EPYC, Intel Xeon).", "HSE06 single point without a core hole, in VASP, from a semilocal warm-up, 2 runs (144 to 145 atoms): 608 to 806 s each on 16 vCPUs (AMD EPYC).", "HSE06 single point with a core hole, in VASP, from a semilocal warm-up, 4 runs (144 to 145 atoms): 566 to 1,308 s each on 16 vCPUs (AMD EPYC).", "PBEsol single points without a core hole and with each, in VASP, from a semilocal warm-up, 3 runs (144 to 145 atoms): 152 to 843 s each on 16 vCPUs (AMD EPYC, Intel Xeon).", "PBEsol single point without a core hole, in VASP, from a semilocal warm-up (144 atoms): 74 s on 16 vCPUs (Intel Xeon)."]}